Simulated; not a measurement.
{"formula": "Sr3Sc2O5Te", "space_group": "P4/mmm", "property": "lattice thermal conductivity", "of": {"temperature_K": 300}, "method": {"name": "harmonic phonons by finite displacements in r²SCAN", "program": "Our DFT code for the forces and phonopy 4.13 for the interpolation, with our own scripts for the force constants and sums", "known_error": "In our tests of r²SCAN, 11 of 136 crystals with a measured structure had an imaginary mode, and in 7 crystals whose lowest mode was at 20i to 73i cm⁻¹, VASP's lay within 9 cm⁻¹ of it."}, "notes": ["The values leave out spin–orbit coupling.", "The remaining notes are on the crystal's structure and ground state.", "The gap in r²SCAN is typically 20 to 30% too narrow, by our tests."], "caution": "Some of these results are doubtful; see the notes after them.", "values": {"conductivity_W_per_m_K": null}, "structure": {"cell": {"a": 4.129, "c": 11.179}, "sites": [["Sr", "1a", 0, 0, 0], ["Sr", "2g", 0, 0, 0.3307], ["Sc", "2h", 0.5, 0.5, 0.1757], ["O", "1c", 0.5, 0.5, 0], ["O", "4i", 0, 0.5, 0.1974], ["Te", "1d", 0.5, 0.5, 0.5]], "relaxed_in": "r²SCAN", "starting_structure": "a calculated one, made by putting other elements into a structure from the Materials Project or the Crystallography Open Database and relaxing it with the learned potential PET-OMat"}, "ground_state": {"method": "r²SCAN", "program": "our DFT code", "energy_above_hull_meV_per_atom": 14, "magnetic_order": "none"}, "notes_on_the_results": {"notes": ["No conductivity was calculated, since the Boltzmann equation needs every phonon to be real.", "There are imaginary modes at 7 of the 8 wavevectors that were calculated. The lowest calculated mode is 69i cm⁻¹ at M. It has 80% of its kinetic energy on O and 17% on Sr. O moves furthest. So the crystal would distort at 0 K, unless zero-point motion prevents it. Heat can make such a structure stable, which harmonic phonons can't show."]}, "run_times": {"this_property": ["Our DFT code, r²SCAN single point, 13 runs (11 atoms, 128 k-points): 13 to 38 s each on 4 vCPUs (AMD EPYC), summing to 6.4 min.", "Our DFT code, r²SCAN single point, 34 runs: from 14 s (22 atoms, 64 k-points) to 50 s (44 atoms, 32 k-points) on 16 vCPUs, summing to 14 min.", "Our DFT code, r²SCAN DFPT permittivity and Born charges with their ground state (11 atoms, 100 k-points, further k-points of its own for the field's response): 16 s on 16 vCPUs (AMD EPYC).", "phonopy, phonon spectrum and thermal properties from given force constants (11 atoms): 3 s on 4 vCPUs (Intel Xeon).", "phonopy, phonon density of states from given force constants (11 atoms): 1 s on 4 vCPUs (Intel Xeon).", "Together these used 4.3 vCPU-hours."]}}